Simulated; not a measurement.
{"formula": "C3H11AlOSi", "space_group": "C2/c", "property": "lattice thermal conductivity", "of": {"temperature_K": 300}, "method": {"name": "the phonons' Boltzmann equation by relaxation times, with three-phonon and isotope scattering, and wave-like tunnelling between branches, on forces from r²SCAN+rVV10", "program": "The DFT code and phono3py 4.13, with our own scripts for the force constants", "known_error": "In our tests near 300 K, some in PBEsol, crystals that were too anharmonic for this method or had imaginary modes came out at 0.3 to 4 times the measured value."}, "notes": ["Hydrogen's zero-point motion is large, and its effect on the force constants is left out. An element's sites are numbered in the order in which the structure lists them.", "Wavevectors q are in the reciprocal axes of the conventional cell.", "The remaining notes are on the crystal's structure and ground state.", "The gap in r²SCAN+rVV10 is typically 20 to 30% too narrow, by our tests."], "caution": "Some of these results are doubtful; see the notes after them.", "values": {"conductivity_W_per_m_K": null}, "structure": {"cell": {"a": 19.071, "b": 7.558, "c": 9.619, "beta": 99.14}, "sites": [["Al", "8f", 0.0052, 0.1253, 0.1105], ["H", "8f", 0.0331, 0.3202, 0.0927], ["H", "8f", 0.0587, 0.1064, 0.291], ["H", "8f", 0.0707, 0.3642, 0.7894], ["H", "8f", 0.1038, 0.1744, 0.8856], ["H", "8f", 0.1127, 0.4463, 0.5078], ["H", "8f", 0.1621, 0.3438, 0.8519], ["H", "8f", 0.155, 0.2901, 0.4124], ["H", "8f", 0.1842, 0.1157, 0.2344], ["H", "8f", 0.2035, 0.3969, 0.5605], ["H", "8f", 0.207, 0.0682, 0.0674], ["H", "8f", 0.249, 0.0472, 0.7174], ["Si", "8f", 0.1288, 0.1655, 0.639], ["C", "8f", 0.1147, 0.2699, 0.8068], ["C", "8f", 0.1519, 0.3397, 0.5178], ["C", "8f", 0.1985, -0.0094, 0.6672], ["O", "8f", 0.0529, 0.0689, 0.5619]], "relaxed_in": "r²SCAN+rVV10", "starting_structure": "a measured one from the Crystallography Open Database"}, "ground_state": {"method": "r²SCAN+rVV10", "program": "dft", "energy_above_hull_meV_per_atom": 81, "magnetic_order": "none"}, "notes_on_the_results": {"notes": ["The conductivity isn't settled, since the fitted force constants give imaginary phonons, among them one of 14i cm⁻¹ at the zone-boundary point q = (1, 0, 0) (in the Brillouin zone of C2/c), with 58% of its kinetic energy on C (27% on C3 and 22% on C1) and 28% on H, so the crystal may be unstable at 0 K in this method, though the error from the fit or the k-points can be as large in a soft mode.", "With the imaginary modes simply left out, phono3py gives 3.2 W/(m K) at 300 K, as a mean over directions, with principal values from 2.7 to 4.1. That is by relaxation times and tunnelling, and without four-phonon scattering. It may be far off, and counts as no value. In our test in DFT, five real crystals with modes of up to 110i cm⁻¹ came out at 0.3 to 1.9 times their measured conductivities.", "Its harmonic spectrum, by frozen waves, leaves it unsettled whether any mode is imaginary. The lowest came out at 16i cm⁻¹ at the zone-boundary point q = (1, 0, 0).", "The remaining notes are on the crystal's structure and ground state.", "Its volume ends 7% smaller than in the measured structure from which it began. The calculation leaves out thermal and zero-point expansion."]}, "run_times": {"this_property": ["Drawing of randomly displaced supercells: 17 s on 4 vCPUs (AMD EPYC).", "r²SCAN+rVV10 single point, 74 runs: from 9 s (204 atoms, 2 k-points) to 71 s (340 atoms, 4 k-points) on 16 vCPUs, summing to 32 min.", "r²SCAN DFPT permittivity and Born charges with their ground state (68 atoms, 15 k-points, further k-points of its own for the field's response): 47 s on 16 vCPUs (Intel Xeon).", "phono3py, harmonic phonons, after a fit of force constants to given forces (68 atoms, 90 q-points): 28 min on 32 vCPUs (Intel Xeon).", "phono3py, phonon Boltzmann transport by relaxation times with three-phonon scattering, after a fit of force constants to given forces (68 atoms, 90 q-points): 37 min on 32 vCPUs (Intel Xeon).", "Together these used 44 vCPU-hours."]}}